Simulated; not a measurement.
{"formula": "Nd3RuO7", "space_group": "Amm2", "property": "surface energy and band edges", "of": {"face": "(1 0 0)", "terminations": ["Nd2O3, with 2 O at 1.59 Å beneath it as cut", "2 O, with NdRu at 0.29 Å beneath it as cut"]}, "method": {"name": "r²SCAN on a slab", "program": "our DFT code", "known_error": "Magnets with a gap are untested, and on ten faces of other crystals ionisation energies were on average 0.8 eV too low in r²SCAN and 0.4 eV off in HSE06, and up to 1.7 and 1.1 too low."}, "notes": ["The slab was started in the crystal's magnetic order, and no other was tried at the face.", "The band edges are the crystal's own, and leave out the face's states in the gap, which either side may hold.", "The moments are sizes, for each element's outermost atoms, however deep those lie. Each is within a sphere whose radius is about 0.4 of its atom's shortest bond, so a change in that bond at the face changes the value by that alone.", "The cut breaks 14.6 Nd–O (2.40 to 2.49 Å) and 2.4 Ru–O (1.97 Å) bonds per nm², for the two new faces together.", "The slab's two sides differ, so its energy and stress are their means, and any pair of numbers is in the order of the terminations.", "The slab's atoms weren't shaken in DFT, so any distortion that orders the orbitals at the face may have been missed. In our tests with a U on six faces whose ions have a choice of orbitals, shaking lowered two surface energies, by 12 and 23%.", "The band edges leave out the 4f levels of Nd, which may really lie in the gap and set the ionisation energy or the affinity.", "The slab is bare and stoichiometric. A learned potential (PET-OMat) chose its cut and starting positions, from which r²SCAN relaxed it, with its middle held. A reconstruction may have been missed.", "The remaining notes are on the crystal's structure and ground state.", "Nd is calculated as trivalent, with its 4f electrons held in the core, so their moment and levels are left out. Its PAW file is pslibrary's, regenerated with an added f projector that was set by agreement with VASP.", "r²SCAN can choose the wrong magnetic order, or give one to a crystal that really has none."], "caution": "Some of these results are doubtful; see the notes after them.", "structure": {"cell": {"a": 7.514, "b": 10.922, "c": 7.504}, "sites": [["Nd", "4c", 0.2475, 0, 0], ["Nd", "4d", 0, 0.2184, 0.3386], ["Nd", "4e", 0.5, 0.2252, 0.7234], ["Ru", "4c", 0.2515, 0, 0.5347], ["O", "2a", 0, 0, 0.4583], ["O", "2b", 0.5, 0, 0.6216], ["O", "4d", 0, 0.1331, 0.0582], ["O", "4e", 0.5, 0.1308, 0.0027], ["O", "8f", 0.2111, 0.1248, 0.7229], ["O", "8f", 0.2934, 0.127, 0.3628]], "relaxed_in": "r²SCAN", "starting_structure": "a calculated one from the Materials Project", "slab": {"atoms": 132, "thickness_A": 22.5, "surface_cell": {"a": 6.63, "b": 12.51, "gamma": 98.6}}}, "values": {"mean_surface_energy_J_per_m2": 1.27, "ionisation_energy_eV": [4.22, 5.5], "electron_affinity_eV": [2.97, 4.25], "filled_surface_states_above_valence_top_eV": 0.74, "mean_tensile_surface_stress_averaged_over_directions_N_per_m": 0.3, "outer_atoms_move_out_from_slab_middle_A": [{"Nd": -0.2, "O": -0.04}, {"O": {"least": -0.13, "greatest": 0.04}}], "moment_within_spheres_of_topmost_atoms_μB": [{"Ru": 1.53}, {"Ru": 1.41}], "their_moment_within_spheres_in_the_crystal_μB": [{"Ru": 1.52}, {"Ru": 1.52}]}, "ground_state": {"method": "r²SCAN", "program": "our DFT code", "energy_above_hull_meV_per_atom": 0, "magnetic_order_without_4f_moments": "antiferromagnetic"}, "notes_on_the_results": {"notes": ["A calculation of the band edges in HSE06 failed.", "Another cut of this face, which the learned potential puts about as low or lower, wasn't calculated to the end or failed a check.", "The remaining notes are on the crystal's structure and ground state.", "The crystal's relaxation began in space group Cmcm with 22 atoms in the primitive cell, and didn't keep that symmetry.", "The pattern of the opposed spins is in doubt, since the order that was lowest in rougher runs seems to lack a change of structure by which the ground state gained.", "Without a U, the gap in r²SCAN of a compound with moments on an open d shell can be several times too narrow.", "The ground state leaves out spin–orbit coupling, which is strong on Ru, and can change or remove the moments, and with them the order and any gap."]}, "run_times": {"this_property": ["The learned potential PET-OMat, first guess at the structure, which DFT may not use (44 atoms): 11 s on 4 vCPUs (AMD EPYC).", "The learned potential PET-OMat, screening and relaxations of candidate slabs, 5 runs: from 1.9 min (at most 96 atoms, 1 face) to 12 min (at most 200 atoms, 8 faces) on 16 vCPUs (AMD EPYC), summing to 23 min.", "Our DFT code, r²SCAN single point, 26 runs (spin-polarised): from 25 s (44 atoms, 16 k-points) to 21 min (264 atoms, 4 k-points, cell with vacuum) on 16 vCPUs (AMD EPYC), summing to 2.9 h.", "Our DFT code, r²SCAN single point, 8 runs (spin-polarised): from 5.4 min (44 atoms, 378 k-points) to 95 min (264 atoms, 20 k-points, cell with vacuum) on 32 vCPUs, summing to 4.6 h.", "Our DFT code, r²SCAN relaxation in a fixed cell, 8 runs (spin-polarised, cell with vacuum): from 3.4 min (88 atoms, 6 k-points, 8 steps) to 15 min (176 atoms, 4 k-points, 10 steps) on 16 vCPUs (AMD EPYC), summing to 73 min.", "Our DFT code, r²SCAN relaxation in a fixed cell, 4 runs (spin-polarised, cell with vacuum): from 9.2 min (264 atoms, 4 k-points, 6 steps) to 99 min (264 atoms, 9 k-points, 21 steps) on 32 vCPUs, summing to 2.3 h.", "Our DFT code, r²SCAN single point with band energies, 3 runs (spin-polarised): from 29 s (44 atoms, 18 k-points, bands at 1 k-point) to 12 min (132 atoms, 15 k-points, bands at 17 k-points, cell with vacuum) on 16 vCPUs (AMD EPYC), summing to 24 min.", "Our DFT code, r²SCAN single point with band energies, 3 runs (spin-polarised, cell with vacuum): from 13 min (132 atoms, 54 k-points, bands at 17 k-points) to 83 min (264 atoms, 20 k-points, bands at 14 k-points) on 32 vCPUs, summing to 2.0 h.", "Our DFT code, HSE06 single point with band energies (44 atoms, 18 k-points, bands at 1 k-point, spin-polarised): 11 min on 32 vCPUs (AMD EPYC).", "Our DFT code, HSE06 single point, unfinished (88 atoms, 6 k-points, spin-polarised, cell with vacuum): 5.0 h on 32 vCPUs (AMD EPYC).", "Our DFT code, HSE06 single point, out of memory (176 atoms, 4 k-points, spin-polarised, cell with vacuum): 1.9 min on 16 vCPUs (AMD EPYC).", "Together these used 526 vCPU-hours.", "These runs were for 8 cuts of its faces together."]}}